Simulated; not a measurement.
{"formula": "Sb2Te2Se", "space_group": "R-3m", "property": "point defect", "of": {"defect": "F on Se's site"}, "method": {"name": "r²SCAN+rVV10 supercell at one k-point, searched from several starting structures in PBEsol, corrected for its size, and set against HSE06's band edges", "program": "VASP 6.6.1, with our DFT code for the band edges and the permittivity, and pydefect 0.10.1 for the correction", "known_error": "Twenty donors' levels were 0.15 eV from measured ones on average, but the seven deeper than 0.1 eV were 0.4 off and the worst 1.4; formation energies were 0.5 eV off for Schottky and Frenkel pairs, nearly all in halides, and a like calculation of neutral oxygen vacancies was 0.8 eV off."}, "notes": ["F₂ is taken as no richer than at 1000 K and 1 bar, and all else is at 0 K.", "A DX centre isn't ruled out, since the search has missed that deep state of charge −1 in other such donors. Only the nearest neighbours are listed, so longer bonds may be left out.", "The remaining notes are on the crystal's structure and ground state.", "The ground state's two gaps alone don't show whether spin–orbit coupling has inverted the bands.", "Without spin–orbit coupling, a narrow gap in r²SCAN+rVV10 of a compound of Sb, Te, Hg or Tl can be too wide as well as too narrow.", "With spin–orbit coupling a gap in r²SCAN+rVV10 is usually too narrow, unless the bands are inverted, so it needn't be nearer the real one than the gap without."], "caution": "Some of these results are doubtful; see the notes after them.", "values": {"host_band_gap_eV": 0.35, "stable_charges": [1, 0], "further_charges_may_be_stable": true, "transition_levels": [{"charges": "+1/0", "above_valence_band_eV": 0.34, "below_conduction_band_eV": 0.0, "kind": "shallow donor"}], "formation_energy_with_fermi_level_at_valence_band_top_eV": {"+1": 0.78, "0": 1.13, "-1": 1.48}, "formation_energy_with_fermi_level_in_mid_gap_eV": 0.96, "growth_for_these_energies": {"favours_the_defect": "most", "chemical_potentials_from_elements_at_0_K_eV": {"F": -3.34, "Se": -0.55}, "in_equilibrium_with": ["solid Sb₂Te₃ from the Materials Project", "solid SbF₃ from the Materials Project", "solid Sb₈Te₉"]}}, "structure": {"cell": {"a": 4.199, "c": 30.499}, "sites": [["Sb", "6c", 0, 0, 0.3919], ["Te", "6c", 0, 0, 0.218], ["Se", "3a", 0, 0, 0]], "relaxed_in": "r²SCAN+rVV10", "starting_structure": "a measured one from the Crystallography Open Database"}, "ground_state": {"method": "r²SCAN+rVV10", "program": "our DFT code", "energy_above_hull_meV_per_atom": 0, "magnetic_order": "none"}, "notes_on_the_results": {"notes": ["Charges from +1 to −1 were calculated, in a supercell of 50 atoms whose images lie 11.1 Å apart. There, at one mean-value k-point, away from Γ, VASP relaxed ten defect structures with PBEsol, and then, with r²SCAN+rVV10, the best at each charge that the defect held. A relaxation stops, often at its first step in the second functional, once it is predicted to gain under 4 meV more in the first or 8 meV in the second, and that gain is counted. One that runs out of steps may have up to 50 meV left. The size correction (after Kumagai and Oba) uses a static permittivity of 20 to 151 by axis, from our DFT code's perturbation theory with r²SCAN. That functional gives this crystal a direct gap of only 0.21 eV, so the permittivity is a rough one, from a coarse k-mesh that avoids the points of high symmetry.", "Aligned by the mean electrostatic potential, HSE06's valence-band top lies 0.12 eV below r²SCAN+rVV10's, and its conduction-band bottom 0.06 eV above r²SCAN+rVV10's, whose gap is 0.16 eV with the supercell's settings. These values leave out spin–orbit coupling, which narrows the ground state's gap by 0.11 eV. Unless it is said below, a deep level stays put while those edges move, so its depth changes by that edge's shift.", "The level (+1/0) is shallow: no deeper state of its electron was found by a search that began in PBEsol, and a hydrogen-like model with a calculated band mass of 0.14 free-electron masses binds it by under 0.01 eV. No negative state was found to be stable in the gap (though −1 misses by only 0.01 eV).", "At a charge of +1, it has 3 Sb at 2.30 to 2.68 Å, where Se had 6 Sb at 3.01 Å, and lies 0.8 Å off the site.", "At a charge of −1 it or the atoms near it can rearrange, but the best such structure that was found misses being stable by 0.01 eV where it comes nearest: it has 3 Sb at 2.26 to 2.67 Å, where Se had 6 Sb at 3.01 Å, and lies 1.1 Å off the site.", "The remaining notes are on the crystal's structure and ground state.", "Learned potentials relaxed some other structures of this formula and put them higher, and DFT didn't calculate them, so one may still be lower."]}, "run_times": {"this_property": ["Our DFT code, r²SCAN single point, 2 runs (5 atoms): 6 s (100 k-points) and 8 s (338 k-points) on 4 vCPUs (AMD EPYC).", "Our DFT code, r²SCAN single point with band energies, 4 runs (5 atoms): from 3 s (121 k-points, bands at 4 k-points) to 10 s (169 k-points, bands at 88 k-points) on 4 vCPUs (AMD EPYC), summing to 22 s.", "Our DFT code, HSE06 single point with band energies, 4 runs (5 atoms, 100 k-points): from 37 s (bands at 3 k-points) to 56 s (bands at 4 k-points) on 16 vCPUs (AMD EPYC), summing to 3.1 min.", "Our DFT code, r²SCAN DFPT permittivity and Born charges with their ground state (5 atoms, 64 k-points): 3.5 min on 4 vCPUs (AMD EPYC).", "Our DFT code, r²SCAN DFPT Γ-point phonons with their ground state (5 atoms, 64 k-points): 4.2 min on 4 vCPUs (AMD EPYC).", "pydefect, finite-size charge corrections, 9 runs: 2 to 3 s each on 4 vCPUs (AMD EPYC), summing to 21 s.", "Its runs, timed or not, include those on the perfect crystal, and any on an element, but not those behind its hull of competing phases."]}}